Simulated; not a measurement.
{"formula": "Cs6CaS4", "space_group": "P6_3mc", "property": "spin–orbit splittings at the band edges", "method": {"name": "r²SCAN with spin–orbit coupling", "program": "dft", "known_error": "In our tests on 11 semiconductors with no atom heavier than tellurium, r²SCAN's split-off energies were typically 5% under the measured ones (in Carrier and Wei, arXiv:cond-mat/0403409), while its gaps are usually too narrow, and its spin splittings have had only one test against measurement (Sakano et al., arXiv:1205.3005)."}, "notes": ["The bands, and so the gap, were made self-consistent with spin–orbit coupling, with no atom moved.", "The remaining notes are on the crystal's structure and ground state.", "The gap in r²SCAN+rVV10 is typically 20 to 30% too narrow, by our tests."], "values": {"r²SCAN_gap_without_the_coupling_eV": 2.47, "r²SCAN_gap_with_the_coupling_eV": 2.47, "valence_top_at": "Γ", "conduction_bottom_at": "Γ", "valence_spin_splitting_meV": 0, "valence_spin_splitting_coefficient_α_eV_Å": "under 0.05", "conduction_spin_splitting_meV": 0, "conduction_spin_splitting_coefficient_α_eV_Å": "under 0.05"}, "structure": {"cell": {"a": 10.946, "c": 8.298}, "sites": [["Cs", "6c", 0.1455, 0.8545, 0], ["Cs", "6c", 0.4698, 0.5302, 0.3106], ["Ca", "2b", "1/3", "2/3", 0.7], ["S", "2b", "1/3", "2/3", 0.0263], ["S", "6c", 0.1961, 0.8039, 0.6002]], "relaxed_in": "r²SCAN+rVV10", "starting_structure": "a calculated one from the Alexandria database"}, "ground_state": {"method": "r²SCAN+rVV10", "program": "dft", "energy_above_hull_meV_per_atom": 3, "magnetic_order": "none"}, "notes_on_the_results": {"notes": ["Without the coupling, neither edge is a threefold level that lies clear of the other bands, so no split-off energy is given.", "Spins at the valence edge: the band's two branches lie within 1 meV of each other. Near Γ they have no splitting that is linear in k, or one with a coefficient under 0.05 eV Å. The fit gives about 0.013, which is too small to be resolved here.", "Spins at the conduction edge: the band's two branches lie within 1 meV of each other. Near Γ they have no splitting that is linear in k, or one with a coefficient under 0.05 eV Å. The fit gives about 0.010, which is too small to be resolved here."]}, "run_times": {"this_property": ["r²SCAN single point, 2 runs (22 atoms): 36 s (3×3×3 k-mesh) and 82 s (80 k-points) on 4 vCPUs (Intel Xeon).", "r²SCAN single point with band energies (22 atoms, 3×3×3 k-mesh, bands at 28 k-points): 13 s on 16 vCPUs (AMD EPYC).", "r²SCAN single point with band energies (22 atoms, 3×3×3 k-mesh, bands at 3 k-points): 40 s on 4 vCPUs (Intel Xeon).", "r²SCAN+SOC single point with band energies (22 atoms, 3×3×3 k-mesh, with a search for the band edges over many further k-points): 66 s on 16 vCPUs (AMD EPYC).", "Together these used 32 vCPU-minutes."]}}